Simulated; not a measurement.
{"formula": "Ta2NbAlB8", "space_group": "P6/mmm", "property": "optical response and colour of a metal", "method": {"name": "r²SCAN", "program": "dft", "known_error": "In our tests on 21 metals, its reflectance near 633 nm missed the measured one by 4 percentage points in the median, but by 19 to 28 in copper, TiN and AuAl₂, and in an earlier test by 38 in VN."}, "notes": ["The spectrum is that of independent particles, without local fields or spin–orbit coupling. The free electrons' damping isn't calculated, but taken as 0.1 eV. The transitions between bands are smeared by 0.1 eV, and their lifetimes, which would smooth peaks and dips, are left out.", "A reflectance is a flat surface's at normal incidence, and the colour is that of its mirror reflection in daylight. They and ε are means over polarisations. The film is free-standing and has that mean ε, and the sunlight is AM1.5G. The sphere is far smaller than the wavelength, and a value for a range is a mean over photon energy. The dip is the lowest clear local minimum from 390 to 750 nm, and its place is only rough.", "The lowest plasmon is taken as the first energy at which ε₁ rises through zero with an ε₂ under 2, or under 5 if that zero is sharp. The strongest peak of energy loss can lie far higher. Over 8 eV ε₁ often grazes zero, so the plasmon can be many eV wide, and another zero could have counted. Its energy hasn't been tested against measurement."], "structure": {"cell": {"a": 3.043, "c": 13.512}, "sites": [["Ta", "2e", 0, 0, 0.2468], ["Nb", "1a", 0, 0, 0], ["Al", "1b", 0, 0, 0.5], ["B", "4h", "1/3", "2/3", 0.1256], ["B", "4h", "1/3", "2/3", 0.3797]], "relaxed_in": "r²SCAN", "starting_structure": "a calculated one, made by putting other elements into a structure from the Materials Project or the Crystallography Open Database and relaxing it with the learned potential PET-OMat"}, "values": {"unscreened_plasma_energy_of_free_electrons_eV": 5.95, "least_unscreened_plasma_energy_over_polarisations_eV": 4.94, "polarisation_of_plasmon_and_onset": "across c", "lowest_plasmon_eV": 23.88, "interband_onset_eV": null, "reflectance_percent": {"450 nm": 48, "550 nm": 54, "633 nm": 62, "650 nm": 62}, "permittivity_at_633_nm": {"ε1": -5.6, "ε2": 21}, "dip_in_reflectance": {"wavelength_nm": 460, "reflectance_percent": 48}, "interband_ε2": {"0.5 eV": 85, "0.75 eV": 46, "1 eV": 31, "1.25 eV": 25, "1.5 eV": 29, "2 eV": 19, "3 eV": 14, "5 eV": 9.9}, "plasmonic_quality_−ε1/ε2_at_633_nm": 0.27, "colour_CIELAB": {"L*": 79, "a*": 2, "b*": 6, "C*": 6}, "sunlight_absorbed_by_an_opaque_piece_percent": 36, "daylight_through_a_10_nm_film_percent": 24, "width_of_hyperbolic_range_eV": 0.0, "absorption_of_a_small_sphere_in_water_um2_per_um3": {"400 to 700 nm": 15, "700 to 1350 nm": 4.5}, "mean_interband_ε2_from_800_to_2500_nm": 39}, "ground_state": {"method": "r²SCAN", "program": "dft", "energy_above_hull_meV_per_atom": 72, "magnetic_order": "none"}, "notes_on_the_results": {"notes": ["The free electrons' plasma energy is 5.95 eV (6.4 across c and 4.9 along c). The plasmon is given for light polarised across c, where the crystal conducts best. That polarisation's ε₁ first rises through zero at 2.59 eV, but with an ε₂ of 11 that is too damped to count as a plasmon. The lowest zero that is sharp, or has little loss, is the plasmon at 23.88 eV.", "For light polarised across c, the ε₂ of the transitions between bands is already over 1 at 0.3 eV, the lowest energy that is looked at, so no onset is given. A clear window, in which it stays under 1 just above the plasmon, is looked for only where the plasmon lies under 5 eV.", "The absorption of a small sphere of it in water has no strong, clear peak between 0.5 and 5 eV, but rises to 43 μm² per μm³ by 5 eV. The sphere's plasmon needs ε₁ near −3.5 and a small ε₂.", "From 2.60 eV to 3.47 eV, ε₁ is negative for one polarisation and positive for another, and that is the widest of several such stretches. But to count as hyperbolic it has to be larger in size than ε₂ in both, and no such range is 0.05 eV wide. Within that stretch it comes nearest at 3.04 eV, where ε is 3.6 + 13i across c and −13 + 15i along c."]}, "run_times": {"this_property": ["r²SCAN single point with independent-particle optics (12 atoms, 784 k-points, 91 bands, k·p interpolation between the k-points): 64 s on 4 vCPUs (AMD EPYC)."]}}